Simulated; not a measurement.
{"formula": "Ca3(BO3)2", "space_group": "Pnnm", "property": "Bader charges", "method": {"name": "r²SCAN, with Bader's analysis of the density", "program": "our DFT code", "known_error": "In our tests on over 100 crystals, our DFT code's and VASP's mean charges of an element differed by 0.01 e in the median, and by about 0.3 e at most, in perchlorates, where our DFT code's match a calculation with all the electrons."}, "notes": ["A Bader charge is not an oxidation state: in a salt it's usually smaller, and in an alloy it also counts how the atoms share the space.", "Our own script averages the atoms' charges, and gives any maximum of the density on a bond between two like atoms of a non-metal or metalloid to those atoms.", "The remaining notes are on the crystal's structure and ground state.", "The gap in r²SCAN is typically 20 to 30% too narrow, by our tests."], "values": {"mean_charges_e": {"Ca": 1.61, "B": 2.4, "O": -1.61}, "mean_basin_volumes_Å3": {"Ca": 12.1, "B": 1.5, "O": 16.1}}, "structure": {"cell": {"a": 4.832, "b": 6.105, "c": 9.224}, "sites": [["Ca", "2a", 0, 0, 0], ["Ca", "4f", 0, 0.5, 0.1875], ["B", "4g", 0.4628, 0.2595, 0], ["O", "4g", 0.2613, 0.6843, 0], ["O", "8h", 0.1794, 0.7195, 0.3714]], "relaxed_in": "r²SCAN", "starting_structure": "a guess, made by putting other elements into another crystal's structure, and relaxing or resizing it with learned potentials"}, "ground_state": {"method": "r²SCAN", "program": "our DFT code", "energy_above_hull_meV_per_atom": 28, "magnetic_order": "none"}, "notes_on_the_results": {"notes": ["The remaining notes are on the crystal's structure and ground state.", "The crystal lies 28 meV per atom above another structure of this formula, a measured one (COD 9007607) in space group R-3c."]}, "run_times": {"this_property": ["Our DFT code, r²SCAN single point with Bader charges (22 atoms, 144 k-points): 29 s on 4 vCPUs (AMD EPYC)."]}}